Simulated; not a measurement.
{"formula": "PdCuSn2", "space_group": "P-3m1", "property": "relaxed structure and formation energy", "method": {"name": "r²SCAN", "program": "dft", "known_error": "On alloys and other crystals with few anions or none in our tests, it missed measured formation enthalpies by 0.05 eV per atom and volumes by 1.5% on average. Its competing phases and elements may have used one too. Put on one zero, their energies agreed within 0.13 meV per atom in nine of ten, but about one magnetic run in fifty ended in another state."}, "notes": ["A learned potential took the relaxation's first steps, and DFT finished it. No distortion of lower symmetry was looked for, except any that an order of spins or orbitals brings, so the crystal may be unstable against one.", "The values with spin–orbit coupling rest on a further run, with no atom moved. All the others leave it out.", "The hull is built from a list of measured and predicted phases of these elements, in the same method. Most of those were relaxed by a learned potential and then loosely by DFT, which in a few left the potential's cell as it was.", "In our tests the cohesive energies of 22 transition metals missed by 0.4 eV per atom on average, and a compound carries its elements' errors in proportion.", "The states at the Fermi level are averaged over about 0.1 eV.", "The formation energy is relative to fcc Pd (ferromagnetic in r²SCAN, unlike the real metal; the moments lower that metal by about 10 meV per Pd atom), fcc Cu and grey Sn.", "Our list of phases has no other structure of this formula, so none was compared.", "r²SCAN puts grey tin, the reference for Sn, about 0.1 eV per atom too far below white tin, the metal (against the real difference in Mehl et al., arXiv:2010.07168). So a metal's formation energy can be about 0.1 eV too high for each Sn atom, as our fit to measured intermetallics also finds, with a wide scatter. That changes its energy above the hull only where elemental Sn is a competing phase."], "structure": {"cell": {"a": 4.096, "c": 5.32}, "sites": [["Pd", "1a", 0, 0, 0], ["Cu", "1b", 0, 0, 0.5], ["Sn", "2d", "1/3", "2/3", 0.2578]], "relaxed_in": "r²SCAN", "before_relaxation": {"source": "a guess, made by putting other elements into another crystal's structure, and relaxing or resizing it with learned potentials", "space_group": "P-3m1", "cell": {"a": 4.12, "c": 5.28}, "sites": [["Pd", "1a", 0, 0, 0], ["Cu", "1b", 0, 0, 0.5], ["Sn", "2d", "1/3", "2/3", 0.2578]]}}, "values": {"formation_energy_eV_per_atom": -0.246, "energy_above_hull_meV_per_atom": 8, "cohesive_energy_eV_per_atom": 3.87, "band_gap_eV": 0.0, "states_at_fermi_level_per_eV_per_atom": 0.31, "unenhanced_sommerfeld_coefficient_mJ_per_K2_per_mol_of_atoms": 0.74, "density_g_per_cm3": 8.75, "volume_Å3_per_atom": 19.32, "magnetic_order": "none", "formation_energy_with_spin_orbit_eV_per_atom": -0.241, "band_gap_with_spin_orbit_eV": 0.0, "states_at_fermi_level_with_spin_orbit_per_eV_per_atom": 0.31, "dimensions_of_bonding": 3, "is_polar": false, "nearest_neighbours_Å": {"Pd–Cu": 2.66, "Cu–Sn": 2.69}, "neighbours": {"Pd": "2 Cu at 2.66 Å and 6 Sn at 2.73 Å", "Cu": "2 Pd at 2.66 Å and 6 Sn at 2.69 Å", "Sn": "3 Cu at 2.69 Å and 3 Pd at 2.73 Å"}, "shortest_distances_of_other_pairs_Å": {"Sn–Sn": 3.5}, "lowest_mixture_of_other_formulas": [{"formula": "PdSn2", "space_group": "Fm-3m", "share_of_atoms": 0.75, "formation_energy_eV_per_atom": -0.338, "structure_is_by_analogy": true}, {"formula": "Cu", "share_of_atoms": 0.25}], "energy_above_that_mixture_meV_per_atom": 8}, "notes_on_the_results": {"notes": ["The PdSn₂ in the mixture lies 7 meV per atom below a measured form, which is in space group I4_1/acd (COD 1536200).", "The relaxed crystal is itself among the listed phases, one built by analogy with a form of PdAuSn₂.", "No lower state came from starting with parallel spins."]}, "run_times": {"relaxation_and_ground_state": ["The learned potential PET-MAD, first guess at the structure, which DFT may not use (4 atoms): 13 s on 4 vCPUs (AMD EPYC).", "r²SCAN single point, 4 runs (4 atoms): from 7 s (144 k-points, spin-polarised) to 9 s (525 k-points, spin-polarised, light settings) on 4 vCPUs (AMD EPYC), summing to 31 s.", "r²SCAN relaxation (4 atoms, 486 k-points, 5 steps): 13 s on 4 vCPUs (AMD EPYC).", "r²SCAN relaxation (4 atoms, 3,328 k-points, 5 steps): 14 s on 16 vCPUs (AMD EPYC).", "r²SCAN single point with band energies (4 atoms, 800 k-points, bands at 359 k-points): 17 s on 4 vCPUs (AMD EPYC).", "r²SCAN single point with density of states (4 atoms, 2,112 k-points): 17 s on 4 vCPUs (AMD EPYC).", "r²SCAN+SOC single point with density of states (4 atoms, 2,112 k-points): 17 s on 16 vCPUs (AMD EPYC).", "Together these used 14 vCPU-minutes."]}}